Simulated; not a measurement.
{"formula": "CaCd4O5", "space_group": "I4/m", "property": "effective masses", "method": {"name": "r²SCAN without spin–orbit coupling or phonons, as the bare bands' conductivity masses, averaged over each edge's carriers at 300 K", "program": "The DFT code and BoltzTraP2 26.3.1"}, "notes": ["A carrier's mass is the harmonic mean over directions.", "The distance to the next band is the least at one k-point, among the states within 0.1 eV of the edge.", "Coordinates of k are in the reciprocal axes of the conventional cell.", "The remaining notes are on the crystal's structure and ground state.", "The gap of an oxide of Zn, Cd, In or tetravalent Sn in r²SCAN is often half the real one."], "caution": "Some of these results are doubtful; see the notes after them.", "structure": {"cell": {"a": 7.451, "c": 4.736}, "sites": [["Ca", "2a", 0, 0, 0], ["Cd", "8h", 0.1993, 0.4015, 0], ["O", "2b", 0, 0, 0.5], ["O", "8h", 0.1021, 0.6986, 0]], "relaxed_in": "r²SCAN", "starting_structure": "a calculated one, made by putting other elements into a structure from the Materials Project or the Crystallography Open Database and relaxing it with the learned potential PET-OMat"}, "values": {"electron_mass_mₑ": 0.22, "electron_masses_by_direction_mₑ": {"in the ab plane": 0.21, "along c": 0.24}, "electron_density_of_states_mass_mₑ": 0.21, "effective_density_of_conduction_states_at_300_K_per_cm3": 2.5e+18, "conduction_bottom_at": "Γ", "distance_to_the_next_conduction_band_eV": "over 5", "hole_mass_mₑ": 1.4, "hole_masses_by_direction_mₑ": {"in the ab plane": 2.5, "along c": 0.74}, "hole_density_of_states_mass_mₑ": 8.7, "effective_density_of_valence_states_at_300_K_per_cm3": 6.4e+20, "valence_top_at": "near k = (0.51, 0.47, 0.44)", "distance_to_the_next_valence_band_eV": 0.0}, "ground_state": {"method": "r²SCAN", "program": "dft", "energy_above_hull_meV_per_atom": 0, "magnetic_order": "none"}, "notes_on_the_results": {"notes": ["Electrons, whose edge lies at Γ: 0.21 mₑ in the ab plane and 0.24 along c, with a harmonic mean of 0.22. Their density-of-states mass, with all bands and valleys, is 0.21 mₑ. At the edge's own wavevector, the next band lies 5.56 eV higher. Among the states within 0.1 eV of the edge, that vertical distance falls to about 5.32 eV.", "The valence band comes within 0.02 eV of its top at a point near k = (0.55, 0.31, 0.44) too.", "The gap of these bands, 0.85 eV, is well under HSE06's with spin–orbit coupling, 1.62, so a light band's mass is probably too light."], "on_the_method": {"known_error": "These bands' gap is far from HSE06's, which our tests don't cover, and a light band's mass can then be off by a factor of two or more."}}, "run_times": {"this_property": ["r²SCAN single point with band energies, 2 runs (10 atoms, 180 k-points): 8 s (bands at 1 k-point) and 11 s (bands at 60 k-points) on 4 vCPUs.", "r²SCAN single point with band energies, 5 runs (10 atoms, 180 k-points): from 6 s (bands at 203 k-points) to 12 s (bands at 282 k-points) on 16 vCPUs (AMD EPYC), summing to 46 s.", "BoltzTraP2, band interpolation and Boltzmann transport (10 atoms, 5 bands, 772 irreducible k-points): 37 s on 4 vCPUs (AMD EPYC).", "Together these used 16 vCPU-minutes."]}}